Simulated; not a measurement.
{"formula": "K2MgH4", "space_group": "I4/mmm", "property": "electric field gradients and quadrupole couplings", "method": {"name": "r²SCAN", "program": "dft", "known_error": "In our tests on 74 crystals, 83 quadrupole couplings of various elements lay typically 10% from the measured ones, and within 25% four times in five, though small ones can be far off."}, "notes": ["The gradients are for atoms at rest. Vzz is the tensor's principal value of largest size. A coupling is the size of eQVzz/h, for the isotope's tabulated quadrupole moment Q (Stone, IAEA, INDC(NDS)-0833, 2021). A site's number counts its element's sites in the structure's order.", "Our tests had no ²H.", "The remaining notes are on the crystal's structure and ground state.", "The gap in r²SCAN is typically 20 to 30% too narrow, by our tests."], "structure": {"cell": {"a": 4.009, "c": 13.529}, "sites": [["K", "4e", 0, 0, 0.3558], ["Mg", "2a", 0, 0, 0], ["H", "4c", 0, 0.5, 0], ["H", "4e", 0, 0, 0.1479]], "relaxed_in": "r²SCAN", "starting_structure": "a measured one, of the deuterated compound, from the Crystallography Open Database"}, "values": {"sites": {"K": {"Vzz_1e21_V_per_m2": 0.012, "asymmetry": 0.0, "isotope": "39K", "quadrupole_coupling_size_MHz": 0.018, "highest_NQR_line_MHz": 0.009}, "Mg": {"Vzz_1e21_V_per_m2": -0.59, "asymmetry": 0.0, "Vzz_axis": "along c (towards a neighbouring H)", "isotope": "25Mg", "quadrupole_coupling_size_MHz": 2.83, "highest_NQR_line_MHz": 0.848}, "H1": {"Vzz_1e21_V_per_m2": 0.49, "asymmetry": 0.03, "isotope": "2H", "quadrupole_coupling_size_MHz": 0.034, "highest_NQR_line_MHz": 0.026}, "H2": {"Vzz_1e21_V_per_m2": 0.25, "asymmetry": 0.0, "isotope": "2H", "quadrupole_coupling_size_MHz": 0.017, "highest_NQR_line_MHz": 0.013}}}, "ground_state": {"method": "r²SCAN", "program": "dft", "energy_above_hull_meV_per_atom": 0, "magnetic_order": "none"}, "run_times": {"this_property": ["r²SCAN single point with electric field gradients (7 atoms, 400 k-points): 4 s on 4 vCPUs (AMD EPYC)."]}}